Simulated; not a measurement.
{"formula": "CuCr2O7·2H2O", "space_group": "P2_1/c", "property": "magnetic ground state among collinear orders", "method": {"name": "r²SCAN+rVV10", "program": "dft", "known_error": "On insulators without a U in our tests, it told rightly whether a magnet has a net moment or is an antiferromagnet in 124 of 135, missed measured ordered moments by 0.4 μB on average, and gave an order to 9 of 22 that really have none. Its competing phases and elements may have used any of our builds. Put on one zero, their energies agreed within 0.13 meV per atom in nine of ten, but about one magnetic run in fifty ended in another state."}, "notes": ["The moments are spins alone, and a site's is that within a sphere whose radius is about 0.4 of its atom's shortest bond.", "A label such as O1 counts that element's sites, in the structure's order.", "Without a U, the gap in r²SCAN+rVV10 of a compound with moments on an open d shell can be several times too narrow."], "caution": "Some of these results are doubtful; see the notes after them.", "structure": {"cell": {"a": 7.214, "b": 7.464, "c": 13.065, "beta": 106.54}, "sites": [["Cu", "4e", 0.175, 0.1351, 0.3811], ["Cr", "4e", 0.2927, 0.5129, 0.2818], ["Cr", "4e", 0.3227, 0.7477, 0.4876], ["O", "4e", 0.151, 0.124, 0.8252], ["O", "4e", 0.1505, 0.6052, 0.9309], ["O", "4e", 0.1585, 0.6313, 0.1871], ["O", "4e", 0.1755, 0.2219, 0.5216], ["O", "4e", 0.1948, 0.046, 0.2438], ["O", "4e", 0.2287, 0.5921, 0.5396], ["O", "4e", 0.4115, 0.6512, 0.3892], ["O", "4e", 0.452, 0.0924, 0.7437], ["O", "4e", 0.5019, 0.6609, 0.0723], ["H", "4e", 0.0636, 0.1807, 0.5439], ["H", "4e", 0.0943, 0.5429, 0.7131], ["H", "4e", 0.1852, 0.148, 0.0312], ["H", "4e", 0.3203, -0.01, 0.2484]], "relaxed_in": "r²SCAN+rVV10", "starting_structure": "a measured one from the Crystallography Open Database"}, "values": {"magnetic_order": "ferromagnetic", "kind_of_order_is_decided_in_this_method": false, "net_moment_μB_per_formula_unit": 1.0, "magnetisation_T": 0.069, "site_moments_μB": {"Cu": 0.71, "O1": 0.05, "O2": 0.05, "O4": 0.03, "O5": 0.03}, "list_of_orders": [{"order": "spins opposed in all of the Cu–Cu pairs at 4.96 Å and none at 5.21 Å", "energy_meV_per_magnetic_atom": -0.2}, {"order": "parallel spins", "energy_meV_per_magnetic_atom": 0}, {"order": "spins opposed in all of the Cu–Cu pairs at 4.96 Å and half at 5.21 Å", "energy_meV_per_magnetic_atom": 0.3}, {"order": "spins opposed in none of the Cu–Cu pairs at 4.96 Å and half at 5.21 Å", "energy_meV_per_magnetic_atom": 0.5}]}, "ground_state": {"method": "r²SCAN+rVV10", "program": "dft", "energy_above_hull_meV_per_atom": 0}, "notes_on_the_results": {"notes": ["By their coarse meshes of k-points, the list's energies can be several meV off.", "The lowest orders that were compared lie within 1 meV per magnetic atom of each other, so in this method the crystal would order only below about 10 K, if at all, unless other pairs of spins couple more strongly.", "Its volume ends 7% smaller than in the measured structure from which it began. The calculation leaves out thermal and zero-point expansion.", "The magnetic order is undecided, since the lowest states are too close to rank with confidence. One of them has opposed spins and no net moment, and the values are for another.", "No state is clearly lower than this one, of those found from 15 collinear starts. The list's distances and energies, per Cu, are from rougher runs with fewer k-points, on the structure relaxed from parallel spins. With the full k-points, and relaxed only where that promised a gain, the best other state lies 0.2 meV per Cu lower. That is so slight that parallel spins are shown by convention. In the rougher runs, an opposed order at +0.3 meV per Cu has a gap in r²SCAN+rVV10 that is 0.07 eV wider than parallel spins'. The list leaves out further states, from +0.5 up."]}}